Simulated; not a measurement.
{"formula": "Ba2UZrO6", "space_group": "C2/m", "property": "relaxed structure and formation energy", "method": {"name": "r²SCAN+U (U = 1 eV on uranium)", "program": "dft", "known_error": "On oxides and halides of Ce and uranium in our tests, it missed measured formation enthalpies by 0.04 eV per atom on average."}, "notes": ["A learned potential took the relaxation's first steps, and DFT finished it. No distortion of lower symmetry was looked for, except any that an order of spins or orbitals brings, so the crystal may be unstable against one.", "The values with spin–orbit coupling rest on a further run, with no atom moved and the spins started along c. All the others leave it out.", "The hull is built from a list of measured and predicted phases of these elements, in the same method. Most of those were relaxed by a learned potential and then loosely by DFT, which in a few left the potential's cell as it was.", "The energies of the metals with a U, and of O₂, F₂ and Cl₂, each have a shift that is fitted to measured formation enthalpies.", "A label such as O1 counts that element's sites, in the structure's order.", "The moments on uranium are the spins alone, without the orbital moment, which opposes the spin and is usually as large or larger. The real moments on uranium, and their order, may be quite different, or they may vanish.", "Uranium has no stable isotope, so this crystal is radioactive.", "Its gap is called direct or indirect in the zone of the magnetic cell, which is twice as large as the crystal's primitive cell and folds its bands.", "The formation energy isn't corrected for spin–orbit coupling.", "In our tests on UO₂, CeO₂ and CeF₃, the gap in r²SCAN+U was about 1 to 3 eV too narrow (against the measured gaps in Chen and Kaltsoyannis, J. Phys. Chem. C 126, 11426, 2022; Lukens et al., Chemical Science, 2023; and Itoh et al., Journal of Luminescence, 2009).", "With spin–orbit coupling a gap in r²SCAN+U is usually too narrow, so it needn't be nearer the real one than the gap without.", "r²SCAN+U can choose the wrong magnetic order, or give one to a crystal that really has none."], "caution": "Some of these results are doubtful; see the notes after them.", "values": {"formation_energy_eV_per_atom": -3.552, "energy_above_hull_meV_per_atom": 10, "band_gap_eV": 1.62, "gap_is_direct": true, "least_direct_gap_eV": 1.62, "density_g_per_cm3": 7.23, "volume_Å3_per_atom": 16.08, "magnetic_order": "antiferromagnetic", "kind_of_order_is_decided_in_this_method": true, "net_moment_μB_per_formula_unit": 0.0, "band_gap_with_spin_orbit_eV": 1.43, "dimensions_of_bonding": 3, "is_polar": false, "nearest_neighbours_Å": {"Zr–O": 2.11, "U–O": 2.24, "Ba–O": 2.73}, "neighbours": {"Ba": "11 O at 2.73 to 3.32 Å [1 more O at 3.42 Å]", "U": "6 O (2 at 2.24 and 4 at 2.26 Å) [UO₆ octahedron]", "Zr": "6 O (4 at 2.11 and 2 at 2.12 Å) [ZrO₆ octahedron]", "O1": "1 Zr at 2.12 Å, 1 U at 2.24 Å and 3 Ba (1 at 2.73 and 2 at 3.07 Å)", "O2": "1 Zr at 2.11 Å, 1 U at 2.26 Å and 4 Ba (2 at 2.81 to 2.84 and 2 at 3.25 to 3.32 Å)"}, "shortest_distances_of_other_pairs_Å": {"Ba–Zr": 3.71, "Ba–U": 3.73}, "lowest_mixture_of_other_formulas": [{"formula": "BaUO3", "space_group": "Pnma", "share_of_atoms": 0.5, "formation_energy_eV_per_atom": -3.439, "structure_is_from": "the Materials Project"}, {"formula": "BaZrO3", "space_group": "Pm-3m", "share_of_atoms": 0.5, "formation_energy_eV_per_atom": -3.685, "structure_is_from": "the Materials Project"}], "energy_above_that_mixture_meV_per_atom": 10}, "structure": {"cell": {"a": 10.514, "b": 6.084, "c": 6.154, "beta": 125.23}, "sites": [["Ba", "4i", 0.2481, 0, 0.7424], ["U", "2a", 0, 0, 0], ["Zr", "2d", 0, 0.5, 0.5], ["O", "4i", 0.258, 0, 0.1959], ["O", "8j", 0.0351, 0.2562, 0.2954]], "relaxed_in": "r²SCAN+U (U = 1 eV on uranium)", "before_relaxation": {"source": "a calculated one from the Alexandria database", "space_group": "C2/m", "cell": {"a": 10.614, "b": 6.13, "c": 6.167, "beta": 125.4}, "sites": [["Ba", "4i", 0.2494, 0, 0.7459], ["U", "2a", 0, 0, 0], ["Zr", "2d", 0, 0.5, 0.5], ["O", "4i", 0.2548, 0, 0.201], ["O", "8j", 0.0286, 0.2542, 0.2837]]}}, "notes_on_the_results": {"notes": ["The lowest orders that were compared lie within 1 meV per magnetic atom of each other, so in this method the crystal would order only below about 10 K, if at all, unless other pairs of spins couple more strongly.", "Through its 11 O, Ba shares faces with 4 Ba, 3 U and 3 Zr, edges with 2 Ba, 1 U and 1 Zr, and corners with 10 Ba. Through its 6 O, U shares faces with 6 Ba, edges with 2 Ba, and corners with 6 Zr. Through its 6 O, Zr shares faces with 6 Ba, edges with 2 Ba, and corners with 6 U.", "The formation energy is relative to bcc Ba, uranium's fitted energy, ω-Zr (not its usual form) and O₂'s fitted energy.", "Another structure of this formula, one from the Materials Project in space group Fm-3m, lies 16 meV per atom above the crystal.", "Occupations of the f shells' natural orbitals, out of 1 for each spin, with U = 1 eV on uranium: U, majority 0.99, 0.98, 0.14 × 2, 0.09, 0.05 × 2 and minority 0.10 × 3, 0.05 × 2, 0.04, 0.00. These 5f orbitals are found without spin–orbit coupling, which would mix them, so the real states are combinations of them.", "The electrons with a U may settle in several states, and this is the lowest that a search found in this cell."]}, "run_times": {"relaxation_and_ground_state": ["The learned potential PET-OMat, first guess at the structure, which DFT may not use (10 atoms): 12 s on 4 vCPUs (Intel Xeon).", "r²SCAN+U single point, 11 runs: from 13 s (10 atoms, 60 k-points, spin-polarised, light settings) to 98 s (20 atoms, 36 k-points, spin-polarised, light settings) on 4 vCPUs, summing to 7.0 min.", "r²SCAN+U single point, 4 runs (spin-polarised): from 22 s (10 atoms, 6×6×6 k-mesh) to 53 s (20 atoms, 108 k-points) on 16 vCPUs (Intel Xeon), summing to 2.2 min.", "r²SCAN+U search for the lowest filling of the orbitals, 2 runs (spin-polarised, light settings): 15 s (20 atoms, 15 k-points) and 40 s (10 atoms, 16 k-points) on 4 vCPUs (AMD EPYC).", "r²SCAN+U relaxation (10 atoms, 5×5×5 k-mesh, spin-polarised, 9 steps): 1.8 min on 16 vCPUs (Intel Xeon).", "r²SCAN+U single point with band energies, 3 runs (20 atoms, spin-polarised): from 12 s (24 k-points, bands at 12 k-points) to 84 s (108 k-points, bands at 23 k-points) on 16 vCPUs, summing to 2.5 min.", "r²SCAN+U+SOC single point with band energies, 2 runs (20 atoms, 24 k-points): 2.3 min (bands at 12 k-points) and 18 min (with a search for the band edges over many further k-points) on 16 vCPUs (Intel Xeon).", "Together these used 7.7 vCPU-hours."]}}